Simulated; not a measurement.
{"formula": "Pr2Zn17", "space_group": "R-3m", "property": "orbital make-up of the electronic states", "method": {"name": "r²SCAN, with Löwdin's projections of the states", "program": "our DFT code", "known_error": "In our tests on 61 crystals, our DFT code and VASP agreed within 0.05 eV on a centre and 1 point on a share nine times in ten, but another choice of orbitals often changes a share by 10 to 60% of itself, and typically moves a centre by 0.1 eV, or by 0.3 for an early metal's d and 0.7 for a metal's p."}, "notes": ["Our DFT code projects the states on free atoms' orbitals, made orthogonal by Löwdin's method, and our own script averages over energy, so counts and shares are approximate.", "A shell's centre is the mean energy of the middle 80% of its filled states, over all its element's atoms, and its marks are the means around their 10% and 90% points. Its count includes its share of the bonds, so a formally empty shell has one too.", "In our tests against measurement (in arXiv:1505.05245 and arXiv:2007.11150), r²SCAN put the d states of Zn and Cd 1.6 to 3.2 eV too high.", "Energies are from the Fermi level, and states are counted down to −17 eV. A shell may have gaps between its marks, so its centre is a mean and needn't be a level. Weight in a distant band can pull a mark far out, and the centre too.", "Densities of states are of both spins, and are converged to about 5%, except beside narrow peaks and in dips. Those at the Fermi level are averaged over about 0.1 eV, so beside a steep edge they take in its tail.", "The d shell of Pr is wide enough to take in part of the neighbours' states, so its weight in the filled states and at the Fermi level can be too high.", "The remaining notes are on the crystal's structure and ground state.", "Pr is calculated as trivalent, with its 4f electrons held in the core, so their moment and levels are left out. Its PAW file is pslibrary's, regenerated with an added f projector that was set by agreement with VASP."], "caution": "Some of these results are doubtful; see the notes after them.", "values": {"filled_shells": {"Pr 5d": {"electrons_per_atom": 3.3, "centre_eV": -2.06, "lower_mark_eV": -6.4, "upper_mark_eV": -0.4}, "Zn 3d": {"electrons_per_atom": 10.0, "centre_eV": -7.68, "lower_mark_eV": -8.4, "upper_mark_eV": -7.1}}, "states_at_the_fermi_level_per_eV_per_atom": 0.2, "mean_states_per_eV_per_atom_in_ranges_from_the_fermi_level": {"−1.5 to 0 eV": 0.35, "−0.3 to 0 eV": 0.26, "0 to 0.3 eV": 0.18, "0 to 1.5 eV": 0.2}, "shares_at_the_fermi_level_percent": {"Pr 5d": 33, "Zn 3d": 2, "the rest": 65}, "states_at_the_fermi_level_per_eV_per_atom_of_its_element": {"Pr 5d": 0.64, "Zn 3d": 0.005}}, "structure": {"cell": {"a": 8.961, "c": 13.114}, "sites": [["Pr", "6c", 0, 0, 0.3358], ["Zn", "6c", 0, 0, 0.098], ["Zn", "9d", 0.5, 0, 0.5], ["Zn", "18f", 0.2906, 0, 0], ["Zn", "18h", 0.1635, 0.8365, 0.4884]], "relaxed_in": "r²SCAN", "starting_structure": "a measured one from the Crystallography Open Database"}, "ground_state": {"method": "r²SCAN", "program": "our DFT code", "energy_above_hull_meV_per_atom": 0, "magnetic_order_without_4f_moments": "none"}, "notes_on_the_results": {"notes": ["Within 1.5 eV of the Fermi level the density of states, per eV and atom and averaged over about 0.1 eV, is highest (0.46) at −1.20 eV. Within 1.5 eV of the Fermi level it is lowest (0.16) at +0.70 eV.", "The rest of the states lies in shells that aren't named, such as most elements' outer s, or in no orbital, as between the atoms. At the Fermi level it is so large that the named shells are a poor description. Most metals' empty p shells aren't projected on, so their neighbours' counts and shares take in part of that weight."]}, "run_times": {"this_property": ["Our DFT code, r²SCAN single point with density of states (19 atoms, 6×6×6 k-mesh, 10×10×10 k-mesh for the density of states): 43 s on 16 vCPUs (AMD EPYC)."]}}